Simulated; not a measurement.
{"formula": "Li2Fe(SO4)2", "space_group": "P2_1/c", "property": "refractive index and optical absorption", "method": {"name": "r²SCAN+U by independent particles, moved to HSE06's gap, without excitons, local fields, phonons or spin–orbit coupling", "program": "dft", "known_error": "We have no test on magnets, and in our tests on 54 other crystals with direct gaps over 1.2 eV, it missed the refractive index measured below the gap by 3% on average."}, "notes": ["In a magnet one shift for all transitions is crude, and those within an ion's own shell, which colour many such crystals, are missing.", "The onsets share the error of HSE06's gap. In our tests on 44 magnetic insulators of 3d metals, HSE06 missed the measured gap, mostly an edge of absorption, by 0.7 eV on average, and was usually too wide.", "Coordinates of k are in the reciprocal axes of the conventional cell.", "The remaining notes are on the crystal's structure and ground state.", "In our tests on oxides, the gap in r²SCAN with a U missed measured ones by 0.5 eV on average, and was about as often too wide as too narrow.", "r²SCAN+U can choose the wrong magnetic order, or give one to a crystal that really has none."], "structure": {"cell": {"a": 5.003, "b": 8.111, "c": 8.898, "beta": 121.82}, "sites": [["Li", "4e", 0.0076, 0.1327, 0.6029], ["Fe", "2a", 0, 0, 0], ["S", "4e", 0.3335, 0.6998, 0.2977], ["O", "4e", 0.1799, 0.5841, 0.1495], ["O", "4e", 0.1947, 0.6318, 0.7403], ["O", "4e", 0.2827, 0.6523, 0.4411], ["O", "4e", 0.3249, 0.205, 0.1329]], "relaxed_in": "r²SCAN+U (U = 2.5 eV on Fe)", "starting_structure": "a calculated one from the Materials Project"}, "values": {"refractive_index_at_long_wavelengths": 1.6, "electronic_permittivity": 2.57, "refractive_index_at_589_nm": 1.62, "birefringence_at_long_wavelengths": 0.008, "birefringence_at_589_nm": 0.008, "abbe_number": 66, "onset_of_direct_absorption_at_1_per_μm_eV": 5.75, "onset_above_band_gap_eV": 1.54, "onset_of_direct_absorption_at_10_per_μm_eV": 6.4, "direct_absorption_at_589_nm_per_μm": 0, "efficiency_of_an_ideal_solar_cell_0.5_μm_thick_by_direct_absorption_percent": 0.0}, "ground_state": {"method": "r²SCAN+U", "program": "dft", "energy_above_hull_meV_per_atom": 2, "magnetic_order": "antiferromagnetic"}, "notes_on_the_results": {"notes": ["Every transition is moved up by 0.74 eV, which makes the least direct gap 4.22 eV, as in HSE06. That is also its band gap, to within 0.02 eV.", "The transition across r²SCAN+U's least direct gap, at the zone-boundary point k = (0.5, 0, 0), is forbidden or nearly so: its Kane energy 2|p|²/m is under 0.01 eV. No transition at that point up to 3.0 eV higher has a mean Kane energy of 1 eV.", "Direct absorption that is under 1 per μm, but can still matter in a thick piece, begins at the least direct gap of 4.22 eV.", "Some polarisation reaches 1 per μm at 5.65 eV, and each has done so by 6.05 eV. But they don't all reach it at once until 6.21 eV.", "Up to 11 eV, the mean ε₂, smoothed, has peaks of 0.50 at 6.7 eV and 0.75 at 8.5 eV."]}, "run_times": {"this_property": ["HSE06 single point with band energies (26 atoms, 20 k-points, bands at 6 k-points, spin-polarised): 1.7 min on 16 vCPUs (AMD EPYC).", "r²SCAN+U single point with independent-particle optics, 2 runs (26 atoms, 144 k-points, spin-polarised): 2.0 min (1 k-point for the optics, 49 empty bands) and 24 min (80 empty bands) on 16 vCPUs (AMD EPYC).", "Together these used 7.3 vCPU-hours."]}}